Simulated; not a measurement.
{"formula": "Mg8PtBi2", "space_group": "C2/m", "property": "orbital make-up of the electronic states", "method": {"name": "r²SCAN, with Löwdin's projections of the states", "program": "our DFT code", "known_error": "In our tests on 61 crystals, our DFT code and VASP agreed within 0.05 eV on a centre and 1 point on a share nine times in ten, but another choice of orbitals often changes a share by 10 to 60% of itself, and typically moves a centre by 0.1 eV, or by 0.3 for an early metal's d and 0.7 for a metal's p."}, "notes": ["Our DFT code projects the states on free atoms' orbitals, made orthogonal by Löwdin's method, and our own script averages over energy, so counts and shares are approximate.", "A shell's centre is the mean energy of the middle 80% of its filled states, over all its element's atoms, and its marks are the means around their 10% and 90% points. Its count includes its share of the bonds, so a formally empty shell has one too.", "Energies are from the Fermi level, and states are counted down to −12 eV, or −17 for Bi 6s and Bi 6p. A shell may have gaps between its marks, so its centre is a mean and needn't be a level. Weight in a distant band can pull a mark far out, and the centre too.", "Densities of states are of both spins, and are converged to about 5%, except beside narrow peaks and in dips. Those at the Fermi level are averaged over about 0.1 eV, so beside a steep edge they take in its tail.", "These states are calculated without spin–orbit coupling, which would split Bi 6p and Pt 5d."], "caution": "Some of these results are doubtful; see the notes after them.", "structure": {"cell": {"a": 20.64, "b": 4.438, "c": 5.886, "beta": 95.88}, "sites": [["Mg", "4i", 0.0709, 0, 0.6487], ["Mg", "4i", 0.1311, 0, 0.1495], ["Mg", "4i", 0.2386, 0, 0.803], ["Mg", "4i", 0.4704, 0, 0.7659], ["Pt", "2a", 0, 0, 0], ["Bi", "4i", 0.3405, 0, 0.4798]], "relaxed_in": "r²SCAN", "starting_structure": "a calculated one from the Alexandria database"}, "values": {"filled_shells": {"Pt 5d": {"electrons_per_atom": 9.5, "centre_eV": -3.44, "lower_mark_eV": -4.0, "upper_mark_eV": -2.7}, "Bi 6s": {"electrons_per_atom": 1.9, "centre_eV": -11.22, "lower_mark_eV": -11.6, "upper_mark_eV": -7.7}, "Bi 6p": {"electrons_per_atom": 4.8, "centre_eV": -2.7, "lower_mark_eV": -4.7, "upper_mark_eV": -0.8}}, "states_at_the_fermi_level_per_eV_per_atom": 0.27, "mean_states_per_eV_per_atom_in_ranges_from_the_fermi_level": {"−1.5 to 0 eV": 0.39, "−0.3 to 0 eV": 0.32, "0 to 0.3 eV": 0.25, "0 to 1.5 eV": 0.29}, "shares_at_the_fermi_level_percent": {"Bi 6p": 21, "Pt 5d": 3, "Bi 6s": 1, "the rest": 75}, "states_at_the_fermi_level_per_eV_per_atom_of_its_element": {"Pt 5d": 0.086, "Bi 6s": 0.01, "Bi 6p": 0.32}}, "ground_state": {"method": "r²SCAN", "program": "our DFT code", "energy_above_hull_meV_per_atom": 100, "magnetic_order": "none"}, "notes_on_the_results": {"notes": ["Within 1.5 eV of the Fermi level the density of states, per eV and atom and averaged over about 0.1 eV, is highest (0.46) at −1.15 eV. Within 1.5 eV of the Fermi level it is lowest (0.22) at +0.85 eV.", "The rest of the states lies in shells that aren't named, such as most elements' outer s, or in no orbital, as between the atoms. At the Fermi level it is so large that the named shells are a poor description. Most metals' empty p shells aren't projected on, so their neighbours' counts and shares take in part of that weight."]}, "run_times": {"this_property": ["Our DFT code, r²SCAN single point with density of states (11 atoms, 384 k-points, 2,475-point k-mesh for the density of states): 68 s on 16 vCPUs (AMD EPYC)."]}}